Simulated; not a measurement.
{"formula": "Tb2B2C3", "space_group": "Cmmm", "property": "Seebeck coefficient against doping and temperature", "of": {"carriers": "holes"}, "method": {"name": "Boltzmann equation at a constant relaxation time, on r²SCAN's bands with spin–orbit coupling", "program": "VASP 6.6.1 and BoltzTraP2 26.3.1", "known_error": "In our tests on six undoped semimetals at 300 K, it had the wrong sign in four, and missed the measured coefficients by 9 to 177 μV/K. In later tests with our DFT code on ScAs and WSi₂, whose bands overlap by over 1 eV, it had the right signs, and missed their small coefficients by up to 7 μV/K. Our only test on a doped crystal whose bands overlap by over 0.1 eV in r²SCAN was Cu₃SbSe₄, which is really a semiconductor, and there it missed measured coefficients by up to 340 μV/K."}, "notes": ["The bands are VASP's, with its own PAW files, since our DFT code can't give spin–orbit coupling with the PAW files that we made to hold 4f in the core. So their gap without the coupling can differ from the ground state's.", "Each mass is that of one parabolic band with as many holes and the same conductivity or Seebeck coefficient. Those are of the holes alone, and count the undoped crystal's own among them.", "The values without an axis are for grains of all orientations side by side.", "While one sign of carrier conducts, the coefficient depends on how the relaxation time changes with energy, and not on its length. The second set of values has scattering in proportion to the density of states, which in doped crystals missed measurements by more, nearly always falling short, and sometimes had the wrong sign. Among undoped semimetals it had the measured sign in CoSi, NbP, NbAs, TaAs and ScAs, but on r²SCAN's bands not in Fe₂VAl.", "Doping only moves the Fermi level in the static crystal's bands, which is crude at 10²¹ per cm³. Phonon drag and polarons are left out, and whether the crystal can be so doped or so heated isn't calculated.", "The remaining notes are on the crystal's structure and ground state.", "Tb is calculated as trivalent, with its 4f electrons held in the core, so their moment and levels are left out. Its PAW file is pslibrary's, regenerated with an added f projector that was set by agreement with VASP."], "caution": "Some of these results are doubtful; see the notes after them.", "values": {"seebeck_coefficient_microvolt_per_K": null}, "structure": {"cell": {"a": 3.389, "b": 13.239, "c": 3.694}, "sites": [["Tb", "4i", 0, 0.1368, 0], ["B", "4j", 0, 0.2834, 0.5], ["C", "2c", 0.5, 0, 0.5], ["C", "4j", 0, 0.3996, 0.5]], "relaxed_in": "r²SCAN", "starting_structure": "a calculated one from the Materials Project"}, "ground_state": {"method": "r²SCAN", "program": "our DFT code", "energy_above_hull_meV_per_atom": 120, "magnetic_order_without_4f_moments": "none"}, "notes_on_the_results": {"notes": ["The interpolation misses further points by about 16 meV and puts a band edge 46 meV beyond every calculated level, which is more than our check allows. So the figures are only a guide, and aren't counted as this crystal's values.", "The undoped crystal's own electrons and holes change the coefficient by 10 μV/K or more up to 10²¹ per cm³ at 300 K, up to 10²¹ at 600 K and up to 10²¹ at 900 K, and the second set's often at heavier doping and lower temperature too. Those values hang on the overlap, and on giving electrons and holes the same relaxation time. r²SCAN can close a real gap.", "The bands have an overlap of 1.44 eV, against an overlap of 1.43 eV without spin–orbit coupling. A narrow gap or an overlap can change much with the method, and these results with it. The 4f electrons of Tb are held in the core. That leaves out their moments, which would scatter the carriers, and their levels, which may lie in the gap and trap them.", "Within 0.3 eV of their top, the valence bands have maxima at the zone-boundary point k = (0, 0, 0.5) (one valley), at a point near k = (0.2, 1, 0) (2 valleys, 0.08 eV lower) and at a point near k = (0.03, 0.01, 0.25) (4 valleys, 0.26 eV lower). Here k is in the reciprocal axes of the conventional cell. Valleys with a barrier of under 15 meV between them count as one.", "BoltzTraP2 interpolated the bands from 634 k-points that symmetry leaves distinct, and misses further points in and around the overlap by about 16 meV.", "If the real crystal has a gap, even HSE06 may leave it too narrow or closed, since the structure was relaxed without one, which can move the bonds that set it.", "The undoped values hang on the overlap, and the coefficient above all on the assumption that electrons and holes have the same relaxation time. At 300, 600 and 900 K the two sets disagree even in its sign, so the bands alone don't settle it.", "The highest power factor is sought among the dopings of 10¹⁷ to 10²¹ per cm³ that give the coefficient the carriers' own sign, and leave the Fermi level within 0.5 eV of the overlap. At 300, 600 and 900 K it is still rising at one of those limits. At 300, 600 and 900 K its coefficient is under 100 μV/K in size, so the carriers' own conduction of heat would leave a poor thermoelectric."]}, "run_times": {"this_property": ["VASP, r²SCAN single point, 2 runs (7 atoms): 29 s (72 k-points, light settings) and 72 s (540 k-points) on 4 vCPUs.", "VASP, r²SCAN single point with band energies (7 atoms, 540 k-points, bands at 239 k-points): 3.0 min on 4 vCPUs (AMD EPYC).", "VASP, r²SCAN+SOC single point with band energies, 4 runs (7 atoms, 576 k-points): from 6.5 min (bands at 27 k-points) to 12 min (bands at 283 k-points) on 16 vCPUs (AMD EPYC), summing to 37 min.", "BoltzTraP2, band interpolation and Boltzmann transport (7 atoms, 6 bands, 634 irreducible k-points): 43 s on 4 vCPUs (AMD EPYC).", "BoltzTraP2, band interpolation and search for valleys (7 atoms, 6 bands, 634 irreducible k-points): 34 s on 4 vCPUs (AMD EPYC).", "Together these used 10 vCPU-hours."]}}